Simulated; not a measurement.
{"formula": "Sr2Sb2O7", "space_group": "Imma", "property": "barrier to an ion's migration", "of": {"ion": "O", "charge": -2, "mechanism": "vacancy", "path": "the easiest"}, "method": {"name": "r²SCAN in a supercell, on paths from nudged elastic bands in the learned potential PET-MAD", "program": "The DFT code, with UPET 0.3.1 and ASE 3.30 for the paths", "known_error": "For doubly charged ions in crystals without moments we have compared only four barriers with measurements, which plain r²SCAN missed by 0.1 to 0.3 eV, three of them too low."}, "notes": ["The barrier is the least energy, above the lowest form of one isolated vacancy, at which the hops that were found join into an endless path. The energy to make the vacancy, its binding to other defects, and zero-point motion are left out.", "The supercell has 88 atoms and repeats every 10.7 Å, with the crystal's lattice held. The vacancy is made by removing O²⁻, against a uniform background charge, so no polaron goes with it.", "The potential's own figures come from structures that the learned potential PET-MAD relaxed and DFT didn't. The potential was trained on r²SCAN, and has no notion of charge.", "Within one search, any second potential only recalculates the energies, with no atom moved, and its figures aren't given here.", "An element's sites are numbered in the order in which the structure lists them.", "The search follows a limited number of forms and hops, and can miss a lower path.", "Fixed settings of the search for hops, unless a run says otherwise: BFGS relaxes the defect's forms to 0.015 eV/Å or for 150 steps, whichever comes first. Each hop is first relaxed halfway along, in up to 5 of the roomiest ways past the atoms in between. Only hops that may bear on a barrier, and a few more, get a band, by one of those ways. Another way gets one only if its middle lies below that band's top, so a lower way can be missed. A band starts with 5 to 9 images between its ends, and has springs of 1 eV/Å² and the improved tangent. FIRE moves it to 0.3 eV/Å or for 25 steps, and then, with its top image climbing and looser limits for the others, to 0.04 eV/Å or for 80 steps. A band that passes a resting place is split there. A top image that hasn't settled is then moved on its own, by BFGS. A hop is given up if its ends relax to other places, if over 0.12 eV/Å is left on its top image, or if an atom jumps over 2.2 Å between images. In a larger cell BFGS relaxes each form and saddle to 0.01 eV/Å or for 110 steps, with a saddle kept from moving along its unstable mode, or along its band if none is found. It counts as lost there if its fastest atom's distance to one of its 4 nearest neighbours changes by over 0.3 Å. Any band still running 120 minutes into the search is stopped, and so is any relaxation at 180 minutes.", "Fixed settings of the denser bands in PET-MAD: up to 12 hops that still have no saddle, and may decide the easiest path or the barrier that was asked for, get such bands from two starts, and keep the lower. Those have 7 to 35 images between their ends, whatever number the run has set, and springs of 5 eV/Å². FIRE moves them whole for up to 250 steps, and only then do their top images climb, by BFGS. They are given up 220 minutes into the search, and in this potential the search's other two limits on time are 180 minutes longer than usual.", "Fixed settings of DFT's correction of a hop: it takes up to 10 quasi-Newton steps, which start from the potential's force constants and move no atom over 0.2 Å. They end once the next is predicted to change the energy by under 0.02 eV, or 0.06 after the last that is allowed, and that change is added. A saddle whose first forces reach 0.15 eV/Å (rms) is also tested by a step off it, if any step is left.", "The values leave out spin–orbit coupling.", "The remaining notes are on the crystal's structure and ground state.", "The gap in r²SCAN is typically 20 to 30% too narrow, by our tests."], "caution": "Some of these results are doubtful; see the notes after them.", "values": {"barrier_eV": 0.66, "path_crosses_the_crystal": "along a", "hops_calculated_in_DFT": [{"between": "O2 and O3", "length_Å": 2.9, "saddle_above_the_lowest_form_eV": 0.51}, {"between": "O3 and O3", "length_Å": 2.87, "direction": "in the ac plane", "saddle_above_the_lowest_form_eV": 0.66}, {"between": "O2 and O3", "length_Å": 2.7, "saddle_above_the_lowest_form_eV": 0.72}, {"between": "O3 and O3", "length_Å": 2.73, "direction": "along b", "saddle_above_the_lowest_form_eV": 0.88}, {"between": "O3 and O1", "length_Å": 2.96, "saddle_above_the_lowest_form_eV": 1.12}, {"between": "O3 and O1", "length_Å": 2.69, "saddle_above_the_lowest_form_eV": 1.18}], "energy_above_the_lowest_form_eV": {"O2": 0.0, "O3": 0.15, "O1": 0.8}, "neighbours_of_the_moving_ion": {"at_the_limiting_saddle": "1 Sb at 1.88 Å and 2 Sr at 2.77 Å", "nearest_other_atom_there": "O at 2.73 Å", "nearest_Sb_there_had_they_not_moved": "1.72 Å", "nearest_Sb_when_it_is_on_its_lattice_site": "2 at 1.98 to 2.03 Å"}, "by_the_learned_potential_alone": {"barrier_without_size_correction_eV": null, "energies_along_the_limiting_hop_without_size_correction_eV": [0.18, 0.59, 1.04, 1.4, 1.09, 0.6, 0.18], "limiting_hop_bows_by_Å": 0.4}}, "structure": {"cell": {"a": 7.483, "b": 10.4, "c": 7.713}, "sites": [["Sr", "4a", 0, 0, 0], ["Sr", "4c", 0.25, 0.25, 0.25], ["Sb", "4b", 0, 0, 0.5], ["Sb", "4d", 0.25, 0.25, 0.75], ["O", "4e", 0, 0.25, 0.8467], ["O", "8h", 0, 0.0913, 0.2819], ["O", "16j", 0.203, 0.1188, 0.5695]], "relaxed_in": "r²SCAN", "starting_structure": "a calculated one from the Materials Project"}, "ground_state": {"method": "r²SCAN", "program": "dft", "energy_above_hull_meV_per_atom": 0, "magnetic_order": "none"}, "notes_on_the_results": {"notes": ["As the potential relaxes it in this supercell, without DFT, the vacancy is lowest at O2. It is 0.18 eV higher at O3 and 0.48 eV higher at O1.", "The barrier isn't corrected for the strain between the defect and its periodic copies, which is often worth 0.1 eV. The potential's correction, from a cell of 176 atoms (12.9 Å), wasn't applied, since the potential misses r²SCAN's energy for a form or saddle here by over 0.2 eV. With the larger cell's energies, the potential's own barrier would go from 1.40 to 0.86 eV. No elastic band was run there, and its forms and saddles were only relaxed again, so one of them may have turned into another. By a sum over point charges, the charge's interaction with its copies makes the barrier too high by about 0.4 eV divided by the static permittivity, which wasn't calculated.", "On the potential's vacancy and saddle, r²SCAN found forces of 0.49 eV/Å (rms). Relaxing them in r²SCAN moved atoms by up to 0.42 Å. That took 5 steps for the vacancy and 1 step for the saddle.", "Of 20 candidate hops, the potential has a finished band for 9. With no correction for the cell's size, it has the limiting hop's top at 1.40 eV. The lowest hops that this calculation left to the potential are one from O3 to O3, of 3.04 Å along a, with its top at 1.82 eV; one from O3 to O3, of 2.69 Å in the bc plane, at 2.11 eV; one from O2 to O2, of 3.30 Å along b, at 2.24 eV. Those with no finished band include one from O2 to O3, of 3.52 Å, whose roughly relaxed middle lies at 2.94 eV.", "Joining hops into one network in all three directions takes 0.88 eV, by a calculation that rests partly on structures which only the potential relaxed.", "The potential's own barrier has no value, since the top of a hop that may decide the barrier changes from 1.40 to 0.86 eV between supercells of 88 and 176 atoms. Taken as they stand, its energies give 1.40 eV in this supercell."]}, "run_times": {"this_property": ["The learned potential PET-MAD, relaxations and nudged elastic bands for a vacancy's hops, then single points of the smaller cell in PET-OMat (87 atoms, at least 9 paths, minima and saddles relaxed again with 175 atoms): 12 min on 16 vCPUs (AMD EPYC).", "The learned potential PET-MAD, finite-difference Hessian to precondition DFT's steps, 9 runs (87 atoms): 67 s to 2.5 min each on 4 vCPUs, summing to 17 min.", "r²SCAN single point, 40 runs (87 atoms, 1 k-point, charged cell): 29 to 54 s each on 4 vCPUs (Intel Xeon), summing to 28 min.", "Together these used 6.2 vCPU-hours."]}}